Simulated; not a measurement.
{"material": "amorphous Lu₂O₃ on Si", "family": "amorphous insulators on silicon, germanium and other cubic channels", "design": {"channel": "Si", "host": "Lu", "guest": null, "share": 0.5, "nitrogen": 0}, "what": "band alignment of amorphous Lu₂O₃ and Si(001), as the mean of 10 stacks", "method": "A stack is periodic, with two abrupt interfaces on Si(001), and has no native oxide, interlayer, hydrogen or fixed charge. The insulator has just enough extra anions to take the electrons of the faces' cut bonds. The insulator was melted and quenched between the faces by the learned potential PET-MAD, with every mass set to 25 u, under restraints that keep the channel whole, its back bonds free of anions, the anions apart and the film unpolarised. Then r²SCAN relaxed it for up to about eight steps at one k-point, with the channel's inner planes held, and lined up the two sides by the potentials at their atoms. The insulator's edges are medians over 6 cells of the glass alone, which PET-MAD quenched and r²SCAN relaxed. They are from PBE0 with 1/ε∞ of exact exchange, in one snapshot of PET-MAD's zero-point and 300 K vibrations. The channel's edges are HSE06's at r²SCAN's lattice, with the valence edge raised as spin–orbit coupling raises r²SCAN's. The code is our DFT code, but for the channel's lattice and spin–orbit shift and the glass's ε∞, which are VASP's. The optical permittivity is from r²SCAN in VASP.", "check_against_measurements": {"summary": "This method failed its check, against internal photoemission from one group on 12 channels and photoemission from seven groups on silicon. Between channels, a change in the insulator's conduction edge over the channel's valence edge was 0.68 eV off (root mean square), where 0.5 was allowed and predicting no change gives 0.70. A change of insulator was 0.69 eV off for electrons, against 0.64, and 0.87 for holes, against 0.92. Without silica, both were about twice as far off as predicting no change. Against internal photoemission, the conduction edges of insulators other than silica lay 0.5 eV too low on silicon, on average, and 0.5 eV too high on germanium. Barriers for holes were 0.7 eV too high on average, and Al₂O₃'s and HfO₂'s on silicon 0.9 to 2.3 eV too high. Nine of the alloy channels weren't compared, SiGe among them. The channel's gap, which the barrier for electrons subtracts, is unchecked, as are the density, the permittivity and the bonds.", "properties": {}}, "caveats": ["The potential feels no long-range field, and it sets where the ions near the interface end up, and so the interface's dipole. Melting eight pairs again in r²SCAN moved their mean barriers by up to 0.7 eV, and the standard errors leave that out.", "A stack has a gap if r²SCAN gives it over 0.3 eV at its one k-point. The others are averaged in, and the mean is unsound if they are the majority.", "By our own rule, a cell is partly crystallised if its cations' strongest Bragg peak is over half a perfect crystal's. Glassy ones have 0.15 to 0.4 of it, and some lie between.", "The hybrid's gaps of these glasses can miss those of real films by about 2 eV either way. Silica's is 9.9 eV against a measured 8.9 (Afanas'ev and Stesmans, 2000)."], "against_photoemission": "In this design's mean, the insulator's conduction edge over the channel's valence edge is 0.21 eV below one group's measured value, and the barrier for holes is 0.30 eV above what follows from that group's gap of the insulator.", "percent_of_stacks_with_a_gap": 90.0, "channel_gap_ev": 1.117, "values": {"electron_barrier_ev": 1.777, "hole_barrier_ev": 2.6, "insulator_gap_ev": 5.494, "density_g_cm3": 9.266, "optical_permittivity": 3.665}, "standard_errors_of_sampling": {"electron_barrier_ev": 0.172, "hole_barrier_ev": 0.156, "insulator_gap_ev": 0.098, "density_g_cm3": 0.089, "optical_permittivity": 0.029}, "standard_deviation_between_stacks_ev": 0.479, "with_the_glass_edges_from": {"r2scan": {"electron_barrier_ev": 1.158, "hole_barrier_ev": 1.362}, "hse06": {"electron_barrier_ev": 1.449, "hole_barrier_ev": 2.236}, "dielectric_dependent_pbe0_at_rest": {"electron_barrier_ev": 1.861, "hole_barrier_ev": 2.767}}, "partly_crystallised_but_counted_with_the_rest": {"stacks": "3 of 10", "cells_of_the_glass": "2 of 6"}, "definitions": "The barrier for holes is the channel's valence edge less the insulator's, and that for electrons is the insulator's conduction edge less the channel's. By our own rule, the glass's valence edge passes over one filled level for every 20 anions, which in oxides usually puts it 0.2 to 0.7 eV under the highest, and with nitrogen can put it further. Its conduction edge passes over up to as many empty levels that are spread over fewer than ten atoms.", "run_times": ["r²SCAN and HSE06 on the channel's crystal in our DFT code (8 atoms): 26 s on 16 vCPUs (Intel Xeon).", "melt, quench and vibrations of the glass with PET-MAD, 6 runs (100 atoms): 776 to 1,995 s each on 4 vCPUs (AMD EPYC, Intel Xeon).", "r²SCAN relaxation of the glass in our DFT code, 6 runs (100 atoms): 135 to 831 s each on 16 vCPUs (AMD EPYC).", "levels of the glass in our DFT code, once with HSE06 and twice with dielectric-dependent PBE0, 6 runs (100 atoms): 531 to 915 s each on 16 vCPUs (AMD EPYC, Intel Xeon).", "melt and quench of the insulator on the channel with PET-MAD, 10 runs (214 atoms): 497 to 2,232 s each on 16 vCPUs (AMD EPYC, Intel Xeon).", "r²SCAN relaxation of the stack in our DFT code, 10 runs (214 atoms): 142 to 406 s each on 16 vCPUs (Intel Xeon)."]}